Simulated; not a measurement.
{"material": "amorphous Si₄₃Y₂₆Al₂₄B₇ oxynitride with 20% N", "nominal_atomic_percent": {"Al": 9.38, "B": 2.74, "N": 12.18, "O": 48.74, "Si": 16.8, "Y": 10.16}, "how_its_cells_were_made": "The learned potential PET-MAD-S 1.6 cooled 6 melts of about 99 atoms (starting temperature 4200 to 4400 K) at 120 K/ps, with its pressure corrected to DFT's, to 45% of their starting temperature, and then to 300 K in a few ps. VASP, in r²SCAN+rVV10 without spin, then relaxed each glass's atoms and volume at 0 K. Springs kept the hot anions from pairing. So fast a quench leaves more disorder than a real glass has, and the composition may really crystallise or unmix.", "caution": "Some of these results are doubtful; see the notes after them.", "cells": 6, "density": {"method": "The volume that VASP's r²SCAN+rVV10 gave after the learned potential's quench.", "known_error": "It was 4% from the measured density (root mean square) in 45 oxide glasses and dense films.", "g_per_cm3": 3.44}, "thermal_conductivity": {"method": "Calculated by the harmonic theory of Allen and Feldman, in r²SCAN+rVV10 without spin, by our plane-wave PAW DFT code. That relaxed each cell's atoms again at its volume, to 0.003 eV/Å, and found its force constants by perturbation theory, at 500 eV and Γ. They were interpolated to 4×4×4 wavevectors, with the long-ranged forces of the Born charges. A mode's diffusivity sums its couplings to the others by the heat flux, and we gave that sum's delta function a Gaussian's standard deviation of 1.4 to 1.5 meV, which is four spacings of the lower half of the modes. The modes have Bose–Einstein statistics, and the structure is frozen at every temperature. Anharmonicity, the long free paths of sound waves, any electrons' heat and a film's interfaces are left out.", "known_error": "It usually reads low, and it failed its check on films. For about 55 bulk oxide glasses at room temperature, it gave a median 0.8 of the measured value, and 0.65 to 1.1 for eight in ten. About a quarter of those were measured as diffusivities, which we multiplied by our own heat capacities. For 19 oxide and nitride films the median was 0.8 too, but that range was 0.5 to 1.6, and it predicted the changes between one laboratory's films no better than assuming none. In–Zn and In–Ga–Zn oxides read 0.45 to 0.75, and no oxide of Hf or Zr could be checked. Other temperatures are nearly unchecked, and the cold values can be much lower still, as Si₃N₄'s was at 100 K.", "numerical_tests": "In tests on three to fourteen oxide cells each, other k-points, a higher cutoff or HSE06 moved the value at 300 K by under 2%. Twice the atoms moved Al₂O₃'s by 2%, and SiO₂'s by −1 ± 8%. VASP's force constants, with our own sum, agreed within 3% in two cells.", "at_300_k_w_per_m_k": 0.875, "its_standard_error_over_the_cells": 0.01, "by_cell_at_300_k_w_per_m_k": {"1": 0.849, "2": 0.861, "3": 0.854, "4": 0.852, "5": 0.907, "6": 0.93}, "thermal_diffusivity_at_300_k_mm2_per_s": 0.416, "by_temperature_w_per_m_k": {"100 K": 0.421, "150 K": 0.596, "200 K": 0.72, "250 K": 0.809, "300 K": 0.875, "400 K": 0.963, "500 K": 1.02, "600 K": 1.05}}, "minimum_thermal_conductivity": {"method": "Cahill and Pohl's formula, for comparison, with the speeds of sound from Voigt's averages of VASP's r²SCAN+rVV10 elastic constants. For those a learned potential proposed how the ions follow a strain.", "known_error": "For about 75 oxides and nitrides, the value at 300 K was a median 1.0 times the measured one, and 0.7 to 1.6 for eight in ten. Such cells' Young's moduli average about a fifth under the measured ones, so the speeds are probably a tenth low.", "longitudinal_and_transverse_speeds_km_per_s": [6.51, 3.56], "at_300_k_w_per_m_k": 1.2, "at_high_temperature_w_per_m_k": 1.4}, "thermodynamics": {"method": "Our harmonic sums over the same r²SCAN+rVV10 modes of our DFT code, at constant volume.", "known_error": "They weren't checked against measurements. They leave out anharmonicity, expansion, the glass transition and the configurational entropy.", "heat_capacity_j_per_g_k": {"100 K": 0.219, "150 K": 0.347, "200 K": 0.454, "250 K": 0.541, "300 K": 0.612, "400 K": 0.715, "500 K": 0.782, "600 K": 0.826}, "vibrational_entropy_at_300_k_j_per_k_and_mole_of_atoms": 15.1, "zero_point_energy_mev_per_atom": 93.3}, "vibrations": {"method": "Our sums over the same harmonic r²SCAN+rVV10 modes and Allen–Feldman diffusivities of our DFT code, with the cells pooled. A participation ratio is 1 where all atoms share a mode's energy equally.", "known_error": "They weren't checked against measurements. In four cells of various glasses, VASP's wavenumbers agreed within about 5 cm⁻¹ (root mean square). So small a cell describes the lowest band poorly, and overstates a localised mode's participation ratio.", "columns": ["per cent of the modes", "their mean diffusivity in mm²/s", "per cent of the conductivity at 300 K", "their mean participation ratio at Γ", "per cent of the infrared intensity at Γ, by the Born charges of every cell"], "by_wavenumber_per_cm": {"0 to 100": [5.2, 0.823, 15.8, 0.23, 0.6], "100 to 200": [13.9, 0.561, 28.1, 0.34, 3.1], "200 to 300": [14.0, 0.43, 20.2, 0.44, 4.8], "300 to 400": [12.8, 0.38, 14.5, 0.43, 7.2], "400 to 500": [11.5, 0.327, 9.8, 0.41, 9.5], "500 to 600": [8.7, 0.264, 5.1, 0.35, 7.3], "600 to 700": [7.2, 0.217, 2.8, 0.26, 7.2], "700 to 800": [5.9, 0.147, 1.2, 0.19, 9.0], "800 to 900": [5.7, 0.142, 0.9, 0.14, 14.8], "900 to 1000": [6.6, 0.172, 0.9, 0.14, 15.5], "1000 to 1100": [4.8, 0.198, 0.6, 0.12, 9.8], "1100 to 1200": [2.1, 0.125, 0.1, 0.06, 5.6], "1200 to 1300": [0.9, 0.094, 0.0, 0.03, 2.4], "1300 to 1400": [0.2, 0.031, 0.0, 0.02, 1.0], "1400 to 1500": [0.3, 0.024, 0.0, 0.02, 1.2], "1500 to 1600": [0.1, 0.02, 0.0, 0.02, 0.5], "1900 to 2000": [0.1, 0.026, 0.0, 0.02, 0.4]}}, "dielectric_response": {"method": "Perturbation theory in r²SCAN+rVV10 by our DFT code, on a shifted 2×2×2 mesh, with the ions' part from the harmonic modes at Γ. One soft mode can dominate that part in a cell, so these are medians over every cell.", "known_error": "These weren't themselves checked against measurements. In 356 oxide cells both constants were a median 2% above those of a method in VASP, whose static constant erred by about 25% against measured oxides. That one was 1.6 to 1.8 times too high for five of nine films with much La or Zr, and only 0.4 to 0.6 of the four highest measured constants, those of Nb₂O₅, SrTa₂O₆, LaLuO₃ and a bismuth borate.", "electronic_dielectric_constant": 3.14, "static_dielectric_constant": 9.63, "mean_born_charges_e": {"Al": 2.73, "B": 2.11, "N": -2.25, "O": -1.94, "Si": 3.19, "Y": 3.66}}, "notes_on_the_results": {"caution": ["In these cells, as last relaxed in r²SCAN+rVV10 by our DFT code, boron has only two neighbours within 2 Å at 1 of 16 sites. The learned potential's fast quench often leaves such atoms, which a real glass needn't have. In r²SCAN+rVV10, cells with them typically have a harmonic mode at 1,800 to 2,100 cm⁻¹, which cells without them lack."]}, "run_times": ["r²SCAN+rVV10 relaxation, perturbation theory with a field and Allen–Feldman sums in our DFT code, 6 runs (97 to 100 atoms): 381 to 420 s each on 16 vCPUs (AMD EPYC)."]}